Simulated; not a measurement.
{"formula": "Hf4N3", "space_group": "C2/m", "property": "Bader charges", "method": {"name": "r²SCAN, with Bader's analysis of the density", "program": "our DFT code", "known_error": "In our tests on over 100 crystals, our DFT code's and VASP's mean charges of an element differed by 0.01 e in the median, and by about 0.3 e at most, in perchlorates, where our DFT code's match a calculation with all the electrons."}, "notes": ["Sites are numbered by element in the order of the structure's list, and are given only where an element's atoms differ by 0.05 e or more.", "A Bader charge is not an oxidation state: in a salt it's usually smaller, and in an alloy it also counts how the atoms share the space.", "Our own script averages the atoms' charges, and gives any maximum of the density on a bond between two like atoms of a non-metal or metalloid to those atoms.", "Electrons between the atoms, as in an electride, count as an atom's unless the density has a maximum there.", "The values leave out spin–orbit coupling."], "caution": "The crystal's structure or ground state is in some doubt; see the notes after the results.", "values": {"mean_charges_e": {"Hf": 1.45, "N": -1.93}, "charges_of_unlike_sites_e": {"Hf1": 1.26, "Hf2": 1.64}, "mean_basin_volumes_Å3": {"Hf": 14.5, "N": 11.6}}, "structure": {"cell": {"a": 11.876, "b": 3.177, "c": 5.552, "beta": 117.69}, "sites": [["Hf", "4i", 0.1255, 0, 0.4526], ["Hf", "4i", 0.374, 0, 0.034], ["N", "2a", 0, 0, 0], ["N", "4i", 0.2589, 0, 0.2572]], "relaxed_in": "r²SCAN", "starting_structure": "a calculated one from the Alexandria database"}, "ground_state": {"method": "r²SCAN", "program": "our DFT code", "energy_above_hull_meV_per_atom": 63, "magnetic_order": "none"}, "notes_on_the_results": {"notes": ["The remaining notes are on the crystal's structure and ground state.", "Another structure of this formula, one from the Materials Project in space group R3m, lies 10 meV per atom below the crystal."]}, "run_times": {"this_property": ["Our DFT code, r²SCAN single point with Bader charges (7 atoms, 1,024 k-points): 15 s on 16 vCPUs (AMD EPYC)."]}}